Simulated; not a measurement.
{"step": "Ru(tmm)(CO)3* → Ru(tmm)(CO)2* + CO*", "covered_by": "CH3*, 10 in the cell, or 6.2 a nm²", "abbreviations": {"tmm": "trimethylenemethane, C4H6"}, "face": "RuAl(100)", "about": "Part of a network of reactions for the thermal atomic layer deposition of RuAl on itself. The slab was cut from the crystal at rev-vdW-DF2's lattice (a = 2.993 Å), and is 8.8 Å thick, with its lowest 57% of atoms held and Al outermost. In rev-vdW-DF2 it had the lowest surface energy of 8 endings of 5 low-index faces that aren't polar, each in its smallest cell, at chemical potentials midway between those of the film's equilibria with its two neighbouring solids. In rev-vdW-DF2's tests of this slab with Cl, CO and an adatom, a finer k-mesh than the energies' moved an energy of adsorption by up to 0.02 eV (0.9%), a wider cell (where the site was the same) by 0.02 eV (0.9%), and more held layers by 0.02 eV (1.2%), where the percentages are of those energies' mean size.", "method": "Plane-wave PAW DFT in our DFT code. rev-vdW-DF2 made the structures and vibrations, from starts that learned potentials proposed, and r²SCAN+rVV10, optB88-vdW and RPBE are single points on those structures. optB88-vdW is close kin to rev-vdW-DF2, so their agreement shows little. RPBE has no dispersion, so it binds large fragments too weakly, to the slab and to each other. A star marks what is adsorbed. Energies are electronic, with no zero-point energy unless they say so. PET-MAD ran with D3 dispersion. The slab is Al72Ru54, with its lowest 72 atoms held, in a cell of 1.61 nm² by 27.5 Å, with a dipole correction. Its k-mesh is 2×2 shifted for structures and 3×3 for energies, which are extrapolated from a Gaussian smearing of 0.2 eV. Each energy had a search for lower electronic states. rev-vdW-DF2's also tested for a magnet, and the other methods have spin only where it found one. In a bond or a structure the slab's atoms are marked (s) and the layer's (l), and z is from the slab's highest atom under the layer alone. Atoms count as bonded within 1.22 times the sum of their covalent radii plus 0.1 Å, and hollows of different stacking aren't told apart. Wavenumbers are with the slab held still, so by the reduced mass the stretch of a bond to one of its atoms is too low, by up to about half where that atom is much the lighter. The layer is held still too, so the stretch of a heavy atom's bond to one of its light atoms can be several times too low. The layer's copies are spectators, and whatever the equation names is added to them. Every structure has that same count, which stay whole on the slab but are arranged anew, and its energy is taken against the layer alone, as its own search arranged it, which needn't be the lowest way. What is added can squeeze the spectators into the rest of a small cell, which can cost more than on a wide face at this coverage. Only a metal atom that is added, bare or in a complex, may bond to spectators, and not if one of its ligands is their like. Any other bond to one counts as another species, and so as another step. Whether such a layer would form, or last at a process's temperature, isn't tested here. Each reactant and product is at its lowest found, in a cell of its own with the whole layer. But Ru(tmm)(CO)3* was sought by landing the free molecule, so a lower form may lie behind a barrier. A path may pass through such a form, and the values still count from the given one.", "the_layer_alone_in_rev-vdW-DF2": {"copies_by_their_bonds": {"C to 1 Al": 10}}, "search": "The learned potential PET-MAD began 18 scans and 40 guesses with the bonds half made, tried tops in 160 further arrangements of the spectators, and refined the lowest. DFT tried 2 of its lowest paths, and a lower one may exist. Moves between sites, of the spectators too, are taken to be faster than the step.", "known_errors": ["Against 15 barriers of small molecules on Ru, Rh, Ir and NiAl, derived from measurements (three are those of functionals that match molecular beams, one of them RPBE), the mean absolute error was 0.41 eV (46% of the mean size) in rev-vdW-DF2, 0.50 (55%) in r²SCAN+rVV10, 0.35 (39%) in optB88-vdW and 0.16 (18%) in RPBE. On average rev-vdW-DF2 put the 7 from the gas 0.56 eV (77%) too low, the 5 splittings on the surface 0.29 eV (31%) too low and the 3 recombinations 0.28 eV (22%) too high. In rev-vdW-DF2, 29 differences between them of over 0.2 eV (0.87 on average) were 58% off, and 86% had the right sign. So rev-vdW-DF2 missed our pass mark (0.2 eV and 25%, with differences under 50% off and 85% right in sign). RPBE met it. Trends between faces are barely tested. No measured case had a halogen, a precursor or a large ligand, or was on Mo or a silicide.", "In all 26 whole reactions that were checked against tabulated enthalpies (of metal halides, carbonyls and RuO₄), all four methods put the way from the gaseous precursor to the film too far uphill, by a mean 1.6 to 1.9 eV a molecule (47% to 57% of the mean size). Their spread doesn't show this error, and how it's shared among the steps is unknown.", "That check is of clean faces. Among spectators only two values were checked, water's binding among O on Ru and CO's barrier to burning among O on Rh (with 0.44 of a layer, against the measured 0.5), and the mean absolute error was 0.18 eV (20% of the mean size) in rev-vdW-DF2, 0.33 (37%) in r²SCAN+rVV10, 0.18 (21%) in optB88-vdW and 0.27 (30%) in RPBE. These are too few for a pass.", "A lower arrangement may exist. A fragment that is no step's reactant has seldom had such a start.", "Of 161 random states and tops on covered faces, a search twice as long from another seed found one lower by over 0.1 eV for 29 (18%), by 1.12 eV at most, and only a higher one for 25. It found one for 1 of the 2 that had none.", "In 14 random cases with no spin in the narrower cells, VASP's r²SCAN+rVV10 gave the saddles' heights over their two ends within 0.008 eV of this program's on average (1.0% of their mean size), and 0.04 eV at worst."], "outcome": "The top is a saddle that was converged on DFT's forces, with a negative curvature along its mode. DFT relaxations from its two sides gave the structures before and after it. Those could stop at 0.05 eV/Å, so either may be a shelf and no true minimum. It's the highest point of a path of several stages, not all of which DFT followed.", "top_above_the_reactants_eV": {"covered": {"rev-vdW-DF2": 1.42, "r²SCAN+rVV10": 1.38, "optB88-vdW": 1.54, "RPBE": 3.38, "range": "2.00 eV, 104% of their mean size (0.16 eV without RPBE)"}, "clean": {"rev-vdW-DF2": 0.36, "r²SCAN+rVV10": 0.45, "optB88-vdW": 0.46, "RPBE": 0.76}}, "top_above_the_free_molecule_eV": {"covered": {"rev-vdW-DF2": 0.8, "r²SCAN+rVV10": 0.56, "optB88-vdW": 0.71, "RPBE": 3.92, "range": "3.36 eV, 224% of their mean size (0.24 eV without RPBE)", "signs": "agree"}, "clean": {"rev-vdW-DF2": -1.17, "r²SCAN+rVV10": -1.08, "optB88-vdW": -1.25, "RPBE": 0.5}}, "rise_of_the_top_from_the_clean_face_eV": {"rev-vdW-DF2": 1.97, "r²SCAN+rVV10": 1.64, "optB88-vdW": 1.96, "RPBE": 3.42, "range": "1.78 eV, 79% of their mean size (0.33 eV without RPBE)", "signs": "agree"}, "rates": {"about": "By transition-state theory, at kT/h over the highest in free energy of the top and the two sides, with no tunnelling, diffusion or count of equivalent paths. Where two fragments meet, a constant is per site, and is to be multiplied by both coverages. The adsorbate's atoms vibrate harmonically on a rigid slab, with imaginary modes and those under 50 cm⁻¹ raised to that, which understates the entropy of what is loosely bound. They leave out the layer's own vibrations and the entropy of its arrangements. The products apart have no energy here, so no rise to them is counted.", "°C": [200, 300, 400], "forward": {"rev-vdW-DF2_zero_point_change_to_the_top_eV": -0.04, "rev-vdW-DF2_prefactor_over_the_top_at_300_°C_per_s": "2.7e+10", "log10_rate_constant_per_s": {"rev-vdW-DF2": [-4.2, -1.7, 0.1], "r²SCAN+rVV10": [-3.8, -1.3, 0.4], "optB88-vdW": [-5.5, -2.8, -0.8], "RPBE": [-25.1, -18.9, -14.5], "range": [21.3, 17.6, 14.9], "range_without_RPBE": [1.7, 1.5, 1.2]}}, "from_the_gas": {"about": "Of an ideal gas that is trapped at every collision, and then either leaves or takes this step, on 15 sites a nm². It assumes a free way to where the path begins, which may be a ready hole in the layer, so the real chance may be orders of magnitude lower.", "collisions_per_site_and_s_at_10_Pa": [5200.0, 4700.0, 4400.0], "log10_chance_per_collision_if_the_way_in_is_free": {"rev-vdW-DF2": [-16.1, -14.5, -13.3], "r²SCAN+rVV10": [-13.5, -12.4, -11.5], "optB88-vdW": [-15.1, -13.7, -12.7], "RPBE": [-49.3, -41.9, -36.7], "range": [35.8, 29.5, 25.2], "range_without_RPBE": [2.6, 2.1, 1.8]}}}, "in_rev-vdW-DF2": {"apart": {"Ru(tmm)(CO)3*": "O to 1 Al"}, "along_the_path": {"before": {"eV_against_the_top_on_the_structures_mesh": -0.74, "parting_Ru1–C12_Å": 2.11, "bonded": "Ru to 2 Al; C to 1 Al (×2); C to 2 Al and 1 Ru; O to 1 Al"}, "top": {"eV_against_the_top_on_the_structures_mesh": 0.0, "parting_Ru1–C12_Å": 3.03, "bonded": "Ru to 2 Al; C to 1 Al (×2); C to 2 Al and 1 Ru; O to 1 Al"}, "after": {"eV_against_the_top_on_the_structures_mesh": -0.47, "parting_Ru1–C12_Å": 3.78, "bonded": "Ru to 3 Al; C to 1 Al (×2); C to 2 Al and 2 Ru; O to 1 Al"}}, "at_the_top": {"bonds_to_the_slab_Å": {"Ru1–Al(s)": [2.62, 2.69], "C6–Al(s)": [2.06], "C12–Ru(s)": [1.96], "C12–Al(s)": [2.0, 2.09], "O13–Al(s)": [1.85], "C14–Al(s)": [2.45]}, "own_bonds_Å": {"Ru1–C2": 2.27, "Ru1–C5": 2.29, "C2–C5": 1.43, "C5–C6": 1.47, "Ru1–C9": 2.27, "C5–C9": 1.42, "C12–O13": 1.29, "Ru1–C14": 1.89, "C14–O15": 1.17, "Ru1–C16": 1.87, "C16–O17": 1.15}, "bader_charge_e": -2.64, "bader_charges_e": {"Ru1": 0.07, "C2": -0.18, "C5": -0.04, "C6": -0.59, "C9": -0.12, "C12": -0.17, "O13": -1.25, "C14": 0.69, "O15": -1.12, "C16": 0.97, "O17": -1.09}, "work_function_eV": {"the_layer_alone": 5.01, "with_it": 4.99}, "wavenumbers_cm-1": "30i 74 87 96 111 119 127 148 155 168 195 282 321 342 345 371 404 415 426 450 470 486 497 505 529 554 617 628 760 840 864 915 954 975 1002 1039 1090 1278 1322 1355 1410 1458 1468 1902 1991 2967 3024 3046 3053 3130 3153", "to_the_nearest_spectators_Å": ["H3–H(l) 1.90", "H11–H(l) 1.97", "H7–H(l) 2.03"], "structure_Å": "Ru1 0.00 0.00 1.81; C2 -0.92 -1.85 2.75; H3 -1.54 -2.52 2.16; H4 -1.39 -1.52 3.68; C5 0.49 -2.06 2.69; C6 0.95 -3.13 1.80; H7 0.48 -4.08 2.10; H8 2.04 -3.24 1.84; C9 1.30 -1.08 3.32; H10 0.95 -0.61 4.25; H11 2.38 -1.13 3.21; C12 -2.46 0.92 0.30; O13 -3.33 1.27 1.19; C14 0.90 1.63 2.13; O15 1.28 2.60 2.64; C16 -1.27 0.69 3.00; O17 -1.99 1.10 3.80; Al(s) 0.32 1.58 -0.26; Al(s) -1.66 -0.86 -0.13; Al(s) 0.40 -2.78 -0.15; Ru(s) -1.90 1.57 -1.47; Al(s) -4.28 1.77 -0.32; H(l) -1.70 -4.37 2.58; H(l) 4.01 -1.77 2.32; H(l) 1.16 -5.99 2.24"}}, "notes": ["In RPBE the reactant lies above the free molecule at this structure, so barriers and rates from that state mean little there."], "run_times": ["a search for a fragment's layers with the learned potential PET-MAD (214 atoms): 13,337 s on 16 vCPUs (Intel Xeon).", "anneals by molecular dynamics, and relaxations with a learned potential, and not DFT (166 atoms): 128 s on one shared H100.", "relaxations with a learned potential, and not DFT (166 atoms): 1 s on one shared H100.", "rev-vdW-DF2 relaxation of a slab in our DFT code, 4 runs (166 atoms): 156 to 810 s each on 16 vCPUs (AMD EPYC, Intel Xeon).", "rev-vdW-DF2 single point on a slab in our DFT code, with a search for lower electronic states, 4 runs (166 to 183 atoms): 52 to 615 s each on 16 vCPUs (AMD EPYC, Intel Xeon).", "a search for a fragment's poses with the learned potential PET-MAD (143 atoms): 1,227 s on 16 vCPUs (AMD EPYC).", "a search for a step's saddles with the learned potential PET-MAD, 2 runs (143 to 183 atoms): 4,838 to 8,832 s each on 16 vCPUs (AMD EPYC, Intel Xeon).", "a search for a fragment's poses among spectators with the learned potential PET-MAD (183 atoms): 1,480 s on 16 vCPUs (Intel Xeon).", "rev-vdW-DF2 search for a saddle and its ends in our DFT code, with the learned potential PET-MAD choosing the steps (183 atoms): 2,919 s on 16 vCPUs (Intel Xeon).", "r²SCAN+rVV10 single point on a slab in our DFT code, with a search for lower electronic states, 2 runs (166 to 183 atoms): 222 to 364 s each on 16 vCPUs (AMD EPYC).", "optB88-vdW single point on a slab in our DFT code, with a search for lower electronic states, 2 runs (166 to 183 atoms): 212 to 325 s each on 16 vCPUs (Intel Xeon).", "RPBE single point on a slab in our DFT code, with a search for lower electronic states, 2 runs (166 to 183 atoms): 108 to 192 s each on 16 vCPUs (Intel Xeon).", "rev-vdW-DF2 force constants of an adsorbate by finite differences in our DFT code, 3 runs (183 atoms): 1,226 to 1,871 s each on 16 vCPUs (AMD EPYC, Intel Xeon)."]}